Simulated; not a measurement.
{"formula": "CrRh2Pd", "space_group": "R-3m", "property": "Bader charges", "method": {"name": "r²SCAN, with Bader's analysis of the density", "program": "our DFT code", "known_error": "In our tests on over 100 crystals, our DFT code's and VASP's mean charges of an element differed by 0.01 e in the median, and by about 0.3 e at most, in perchlorates, where our DFT code's match a calculation with all the electrons."}, "notes": ["A Bader charge is not an oxidation state: in a salt it's usually smaller, and in an alloy it also counts how the atoms share the space.", "Our own script averages the atoms' charges, and gives any maximum of the density on a bond between two like atoms of a non-metal or metalloid to those atoms.", "Electrons between the atoms, as in an electride, count as an atom's unless the density has a maximum there.", "The remaining notes are on the crystal's structure and ground state.", "r²SCAN puts the magnetic metals Cr, Fe and Co too low in energy beside many of their compounds, so one that has been made can seem unstable, most of all where that element is among its competing phases.", "A non-collinear magnetic order, of which none was calculated, may be lower.", "r²SCAN can give a metal moments that are too large, or that the real one lacks, and can choose the wrong order."], "caution": "The crystal's structure or ground state is in some doubt; see the notes after the results.", "values": {"mean_charges_e": {"Cr": 0.8, "Rh": -0.35, "Pd": -0.09}, "mean_basin_volumes_Å3": {"Cr": 10.2, "Rh": 15.2, "Pd": 14.8}}, "structure": {"cell": {"a": 2.708, "c": 26.237}, "sites": [["Cr", "3a", 0, 0, 0], ["Rh", "6c", 0, 0, 0.2556], ["Pd", "3b", 0, 0, 0.5]], "relaxed_in": "r²SCAN", "starting_structure": "a calculated one from the Alexandria database"}, "ground_state": {"method": "r²SCAN", "program": "our DFT code", "energy_above_hull_meV_per_atom": 80, "magnetic_order": "antiferromagnetic"}, "notes_on_the_results": {"notes": ["The remaining notes are on the crystal's structure and ground state.", "In its magnetic order, a distortion strains the crystal by up to 1.1% and shifts atoms by up to 0.02 Å, which is averaged out in the structure that is given."]}, "run_times": {"this_property": ["Our DFT code, r²SCAN single point with Bader charges (8 atoms, 2,700 k-points, spin-polarised): 1.9 min on 16 vCPUs (Intel Xeon)."]}}